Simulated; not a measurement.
{"formula": "CdAl4As4S", "space_group": "R3m", "property": "surface energy and band edges", "of": {"face": "(0 1 -1 2)", "terminations": ["As, with Al at 0.34 Å and S at 0.72 Å beneath it as cut", "Al, with As at 0.34 Å, Al at 0.70 Å, As at 1.04 Å and Cd at 1.38 Å beneath it as cut"]}, "method": {"name": "r²SCAN on a slab", "program": "dft"}, "notes": ["The cut breaks 7.4 Al–As (2.46 Å) and 1.5 Cd–S (2.57 Å) bonds per nm², for the two new faces together.", "The slab's two sides differ, so its energy and stress are their means, and any pair of numbers is in the order of the terminations.", "The slab is bare and stoichiometric. A learned potential (PET-OMat) chose its cut.", "The remaining notes are on the crystal's structure and ground state.", "The gap in r²SCAN is typically 20 to 30% too narrow, by our tests."], "caution": "Some of these results are doubtful; see the notes after them.", "structure": {"cell": {"a": 4.029, "c": 49.662}, "sites": [["Cd", "3a", 0, 0, 0], ["Al", "3a", 0, 0, 0.1995], ["Al", "3a", 0, 0, 0.4012], ["Al", "3a", 0, 0, 0.5988], ["Al", "3a", 0, 0, 0.8002], ["As", "3a", 0, 0, 0.1498], ["As", "3a", 0, 0, 0.549], ["As", "3a", 0, 0, 0.7505], ["As", "3a", 0, 0, 0.948], ["S", "3a", 0, 0, 0.3555]], "relaxed_in": "r²SCAN", "starting_structure": "a calculated one, made by putting other elements into a structure from the Materials Project or the Crystallography Open Database and relaxing it with the learned potential PET-OMat", "slab": {"atoms": 50, "thickness_A": 17.3, "surface_cell": {"a": 4.03, "b": 16.72, "gamma": 90.0}}}, "values": {"mean_surface_energy_J_per_m2": null, "ionisation_energy_eV": null, "electron_affinity_eV": null}, "ground_state": {"method": "r²SCAN", "program": "dft", "energy_above_hull_meV_per_atom": 0, "magnetic_order": "none"}, "notes_on_the_results": {"notes": ["As cut, the slab has an electric field inside, from a polar cut or from charge that passes between its sides, and it wasn't relaxed. Another termination of this face needn't have one. Such a field tilts a slab's levels, and makes its energy depend on its thickness. So its figures are unreliable, and none is given as a value."], "on_the_method": {"known_error": "None applies, since it gives no value."}}, "run_times": {"this_property": ["The learned potential PET-OMat, first guess at the structure, which DFT may not use (10 atoms): 8 s on 4 vCPUs (Intel Xeon).", "The learned potential PET-OMat, screening and relaxations of candidate slabs, 5 runs (at most 128 atoms): from 49 s (1 face) to 3.8 min (14 faces) on 16 vCPUs, summing to 8.0 min.", "r²SCAN relaxation in a fixed cell (60 atoms, 3 k-points, cell with vacuum, 6 steps): 80 s on 4 vCPUs (Intel Xeon 6975P-C).", "r²SCAN relaxation in a fixed cell (90 atoms, 3 k-points, cell with vacuum, 5 steps): 70 s on 16 vCPUs (AMD EPYC).", "r²SCAN single point, 8 runs: from 14 s (10 atoms, 72 k-points) to 1.7 min (60 atoms, 6 k-points, cell with vacuum) on 4 vCPUs, summing to 4.7 min.", "r²SCAN single point, 18 runs: from 24 s (40 atoms, 15 k-points, cell with vacuum) to 5.8 min (100 atoms, 28 k-points, cell with vacuum) on 16 vCPUs (AMD EPYC), summing to 34 min.", "r²SCAN single point with band energies (90 atoms, 6 k-points, bands at 17 k-points, cell with vacuum): 3.2 min on 16 vCPUs (AMD EPYC).", "r²SCAN single point with band energies, 2 runs (10 atoms, bands at 1 k-point): 8 s (25 k-points) and 10 s (49 k-points) on 4 vCPUs (AMD EPYC).", "HSE06 single point with band energies (10 atoms, 49 k-points, bands at 1 k-point): 74 s on 16 vCPUs (Intel Xeon).", "HSE06 single point (60 atoms, 2 k-points, cell with vacuum): 18 min on 16 vCPUs (AMD EPYC).", "Together these used 18 vCPU-hours.", "These runs were for 8 cuts of its faces together."]}}